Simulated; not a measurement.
{"formula": "Ag3PdF7", "space_group": "Cm", "property": "spontaneous polarisation and its reversal", "method": {"name": "r²SCAN, by the Berry phase along a path from a relaxed non-polar structure, at 0 K", "program": "The DFT code, with our own scripts for that structure, the path, the branch and the barrier", "known_error": "In our tests on 22 ferroelectric phases, the polarisation at 0 K was typically 28% from the one measured at finite temperature and usually too high, by half or more in all five with barriers under 5 meV per atom. At worst it was 6.6 times the measured one in SrBi₂Ta₂O₉ and 3.5 times in Sn₂P₂S₆, or 1.9 and 2.3 times other published values, which we took up only after seeing those misses. No measurement tests the barrier or the field."}, "notes": ["The polarisation is the change from the reference, a non-polar structure halfway to the reversed crystal, on the one branch that the Berry phase follows over 6 points of a path from there to the crystal, which are interpolated and not relaxed. It is the charge that this route carries, and one that moves other atoms, or turns whole molecules, can give another size or the opposite sign.", "The components add as vectors along the cell's oblique axes, and so aren't projections.", "The reference was relaxed with its symmetry held, and is given with its own axes, origin and order of sites.", "The shifts of the crystal's sites run from the reference to the crystal, and are measured from the mean of the F atoms.", "The reference is the top of the path. Another route could be easier.", "The ideal field comes from the path's steepest slope of the energy against the polarisation, with the whole crystal turning over at once. Real crystals switch at far lower fields, by moving the walls between domains, if they don't break down first.", "References were sought only in the crystal's primitive cell. An antipolar order that needs a larger cell wasn't tried, and could lie far lower, even below the crystal.", "The remaining notes are on the crystal's structure and ground state.", "r²SCAN puts Cu's and Ag's filled d levels too high, so such a compound's gap is typically 1 to 2 eV too narrow, and can close."], "caution": "The crystal's structure or ground state is in some doubt; see the notes after the results.", "values": {"spontaneous_polarisation_μC_per_cm2": 8.9, "switching_barrier_upper_bound_meV_per_atom": 24.4, "polar_well_depth_upper_bound_meV_per_atom": 24.4, "ideal_switching_field_upper_bound_MV_per_cm": 75.4, "its_components_along_the_axes_μC_per_cm2": {"a": -1.4, "c": -9.5}, "quanta_between_branches_μC_per_cm2": {"a": 80.8, "c": 60.2}, "shifts_along_the_polarisation_Å": {"Ag1": -0.31, "Ag2": 0.23, "Pd": 0.16, "F1": 0.42, "F2": -0.17, "F3": -0.95, "F4": 0.04, "F5": 0.31}, "reference_band_gap_eV": 0.71, "reference_energy_above_the_crystal_meV_per_atom": 24.4, "reference_structure": {"space_group": "C2/m", "cell": {"a": 7.19, "b": 8.981, "c": 5.095, "beta": 109.82}, "sites": [["Ag", "2a", 0, 0, 0], ["Ag", "4h", 0, 0.2439, 0.5], ["Pd", "2b", 0, 0.5, 0], ["F", "2c", 0, 0, 0.5], ["F", "4i", 0.3431, 0, 0.243], ["F", "8j", 0.1683, 0.3392, 0.2095]]}}, "structure": {"cell": {"a": 7.78, "b": 7.771, "c": 5.798, "beta": 118.3}, "sites": [["Ag", "2a", 0, 0, 0], ["Ag", "4b", 0.0012, 0.2366, 0.406], ["Pd", "2a", 0.4944, 0, -0.0852], ["F", "2a", 0.3564, 0, 0.1218], ["F", "2a", 0.6437, 0, 0.7268], ["F", "2a", 0.98, 0, 0.602], ["F", "4b", 0.1586, 0.3161, 0.1444], ["F", "4b", 0.3318, 0.1788, 0.6825]], "relaxed_in": "r²SCAN", "starting_structure": "a calculated one from the Alexandria database"}, "ground_state": {"method": "r²SCAN", "program": "dft", "energy_above_hull_meV_per_atom": 29, "magnetic_order": "none"}, "notes_on_the_results": {"notes": ["The path has a gap at every point that was calculated.", "The remaining notes are on the crystal's structure and ground state.", "The crystal's relaxation moved far from the starting structure."]}, "run_times": {"this_property": ["r²SCAN relaxation, 2 runs (11 atoms, 120 k-points): 8 s (2 steps) and 20 s (14 steps) on 16 vCPUs (AMD EPYC).", "r²SCAN single point (11 atoms, 288 k-points): 18 s on 4 vCPUs (AMD EPYC).", "r²SCAN single point with band energies (11 atoms, 160 k-points, bands at 222 k-points): 14 s on 16 vCPUs (AMD EPYC).", "r²SCAN single point with band energies (11 atoms, 160 k-points, bands at 18 k-points): 18 s on 4 vCPUs (AMD EPYC).", "r²SCAN single point with Berry-phase polarisation, 6 runs (11 atoms, 392 k-points): 12 to 15 s each on 16 vCPUs (AMD EPYC), summing to 83 s.", "Together these used 36 vCPU-minutes."]}}